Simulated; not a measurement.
{"material": "amorphous SiO₂/largely crystalline HfO₂ with an oxide layer of 75% P and 25% Y", "family": "dipole layers between amorphous silica and largely crystalline hafnia", "design": {"dopant": "P", "codopant": "Y", "share": 25}, "added_cations_1e14_per_cm2": {"P": 5.44, "Y": 1.81}, "method": "Learned potentials made this structure. NEP89 quenched the two films, and PET-MAD relaxed them, and then, with every mass set to 25 u, melted the middle of the stack at 5000 K, held it at 3200 K for 4.5 ps, cooled it to 1400 K in 9 ps and then to 100 K, and relaxed it. r²SCAN at 500 eV (PAW, Γ point, dipole correction) then relaxed it for up to 12 steps, towards 0.12 eV/Å. Atoms tagged 0 stayed where the potentials put them, and those tagged 2 moved as one body. The undoped stacks' and crystalline oxides' values were calculated beforehand in the DFT code, with the same PAW files. A threshold shift is the vacuum step of a blank, which is the same stack with a layer of HfO₂, less this stack's. Each film's order is measured by the strongest Bragg peak of its outermost 12 cations, which is 1 in a perfect crystal. With only that many atoms, even a glass has a sizeable peak by chance. They are mostly atoms that are held during the melt, so either film can be less ordered nearer the layer. A cell counts only if a chain of bonds to oxygen joins the silica to the hafnia. By our own rule, a bond is within 1.25 times the sum of two covalent radii, or 3.1 Å for Ag, Cd, Hg, Tl, Pb, Bi and Po. This test wasn't applied to the blank's cells, or to those of the check against measurements. In trials with P alone, no chain of bonds joined the silica to the hafnia in 3 of 16 cells. The shift of such a cell is that of two separate faces with the oxide between them, and not of a bonded gate stack.", "check_against_measurements": "This method missed its check: for six elements, differences between mean shifts were 0.32 V off, where 0.25 was allowed and predicting no change gives 0.44. That supports a large change's direction, and not its size. The other quantities are unchecked. No measured shift was compared for P. Measured with Y alone, in other stacks: −0.14 V for 0.1 nm of its oxide, and −0.22 V for 0.7 nm (Zheng et al., IEEE Transactions on Electron Devices, 2022).", "limits": "There is no silicon channel, gate metal or fixed charge, and the layer was put at the interface by hand. The potentials have no explicit long-range electrostatics. PET-MAD's energies favour large dipoles more than r²SCAN's do, so it probably exaggerates differences between layers. The slab's free faces can set its gap. The melt's height is fixed by an assumed volume for each oxide, which the added thickness mostly repeats.", "zero_of_the_shifts": "The blank only adds HfO₂ to HfO₂, which should shift nothing, yet its vacuum step lies 0.26 ± 0.05 V from that of the stack with no layer, for an unknown cause. So the zero of these shifts is unsure by about that much, and those from the blank were mostly more negative than the measured ones.", "threshold_shift_of_all_cells_V": {"mean": -0.42, "standard_error": 0.111, "cells": 114, "mean_from_the_stack_with_no_layer": -0.139}, "r2SCAN": {"vacuum_step_hafnia_less_silica_eV": -2.053, "slab_gap_eV": 4.018, "highest_filled_state_shares": {"O": 0.95, "Si": 0.03, "Hf": 0.0, "P": 0.01, "Y": 0.0}, "lowest_empty_state_shares": {"O": 0.4, "Si": 0.0, "Hf": 0.6, "P": 0.0, "Y": 0.0}, "threshold_shift_V": 0.363, "largest_force_left_eV_per_angstrom": 0.1, "dopants": {"P": {"effective_coordination_number": 3.93, "oxygen_bond_angstrom": 1.535, "share_of_its_oxygens_on_Si": 0.22, "share_of_its_oxygens_on_Hf": 0.52}, "Y": {"effective_coordination_number": 5.21, "oxygen_bond_angstrom": 2.241, "share_of_its_oxygens_on_Si": 0.0, "share_of_its_oxygens_on_Hf": 0.44}}, "strongest_Bragg_peak_of_the_outermost": {"Hf": 1.0, "Si": 0.47}, "fewest_bonds_to_cut_to_part_the_films": 3, "Si_O_Si_bridges": 46, "oxygens_on_one_Si": 5, "O_O_bonds": 0}, "structure_from_the_learned_potentials": {"cell_angstrom": [10.5, 10.5, 30.0], "elements": "O O O O O O O O O Si O O Si Si O Si Si Si O O O O O O O Si O O O O O Si O O O O O O O O O O Si Si Si O Si O O O Si O O O Si Si O O Si Si Si O Si O Si Si O O Si O Si Si O Hf O O O O O O O Hf Hf O O O Hf Hf O Hf O O O Hf Hf O Hf O O O Hf O O O O O O Hf O O O O Hf O O Hf O Hf Hf O O O O Hf O Hf O O O O O Hf O Hf Hf O Hf Hf O Hf O Hf O O P O O O P O O P O O O O P O Y O P O O O O O O Y P O", "tags": "10010001001010111010110111011000110111100011001000000010111011111011000022212112122111212112221111111212121121222111112212211211122222122122212211111111111111111111111111", "positions_angstrom": [[2.409, 2.711, 10.183], [7.977, 2.748, 6.851], [0.426, 9.484, 7.434], [2.702, 9.691, 12.418], [2.584, 2.646, 5.724], [4.185, 0.449, 6.185], [9.515, 9.741, 5.247], [1.639, 5.763, 9.839], [2.039, 4.202, 7.75], [7.746, 1.691, 8.047], [0.124, 9.896, 12.195], [6.371, 1.012, 7.59], [2.6, 1.276, 9.434], [0.568, 9.525, 5.807], [6.748, 4.098, 12.28], [5.261, 4.982, 9.794], [1.636, 5.959, 11.423], [9.56, 9.828, 8.221], [6.308, 10.092, 10.278], [1.297, 8.131, 5.31], [8.604, 6.285, 10.007], [4.128, 0.774, 9.59], [8.597, 4.931, 5.61], [8.659, 8.16, 11.838], [7.482, 1.967, 9.643], [2.349, 2.987, 11.803], [0.085, 3.268, 6.222], [6.952, 6.398, 13.188], [5.343, 6.077, 11.123], [8.351, 9.051, 7.466], [9.152, 0.88, 8.051], [5.559, 10.349, 6.843], [3.754, 2.971, 12.567], [0.29, 6.789, 11.675], [2.138, 6.81, 7.486], [1.64, 0.244, 10.241], [9.624, 9.393, 9.767], [6.045, 1.615, 11.903], [1.695, 4.468, 12.073], [9.245, 4.48, 8.194], [2.243, 1.184, 7.876], [7.773, 6.522, 7.561], [9.216, 6.696, 11.427], [3.533, 8.44, 11.815], [9.147, 3.828, 6.685], [1.614, 5.299, 5.427], [5.365, 3.045, 12.241], [8.038, 7.598, 5.224], [1.598, 0.23, 5.474], [6.657, 4.666, 8.821], [1.607, 3.85, 6.232], [4.051, 5.562, 8.744], [10.165, 6.702, 6.59], [6.602, 9.758, 5.703], [7.023, 0.942, 10.835], [1.216, 6.734, 6.15], [1.538, 1.691, 12.415], [4.913, 8.173, 12.643], [4.888, 9.84, 9.563], [2.69, 1.112, 6.307], [5.4, 6.636, 12.681], [2.786, 6.988, 11.932], [9.287, 9.587, 11.343], [3.95, 8.738, 10.285], [1.498, 0.157, 11.861], [8.066, 5.465, 8.741], [5.028, 3.627, 10.62], [8.328, 0.351, 11.594], [8.619, 6.443, 6.188], [5.19, 9.317, 8.075], [2.451, 5.576, 8.498], [8.099, 9.102, 5.854], [5.573, 3.938, 22.958], [4.103, 7.439, 24.346], [2.808, 2.192, 24.721], [9.332, 3.274, 20.32], [5.25, 9.188, 24.771], [6.888, 5.714, 21.207], [2.455, 0.974, 18.675], [8.103, 3.94, 22.768], [7.021, 1.894, 21.056], [6.69, 5.688, 23.249], [1.439, 2.192, 23.246], [0.155, 0.6, 20.02], [9.246, 6.393, 20.248], [2.758, 3.849, 19.064], [1.44, 9.19, 23.244], [3.722, 3.641, 20.79], [0.001, 2.188, 24.772], [2.406, 0.444, 20.583], [5.476, 3.685, 19.819], [2.808, 9.193, 24.718], [2.807, 5.695, 24.72], [4.103, 0.439, 24.348], [0.616, 3.903, 19.962], [1.473, 1.393, 16.344], [5.656, 0.417, 20.217], [4.078, 6.061, 16.662], [5.17, 0.195, 18.349], [7.376, 4.854, 18.622], [7.64, 7.53, 20.475], [2.853, 7.44, 22.761], [1.676, 8.972, 21.13], [5.248, 5.688, 24.771], [4.158, 1.644, 20.798], [8.057, 5.692, 24.725], [0.45, 2.765, 18.254], [8.88, 0.257, 20.815], [0.323, 3.941, 22.959], [6.878, 9.424, 21.142], [0.324, 7.441, 22.958], [0.002, 9.19, 24.771], [9.354, 7.44, 24.351], [0.981, 8.82, 18.489], [1.693, 2.461, 21.101], [7.452, 3.934, 20.433], [3.114, 9.015, 17.089], [3.859, 7.614, 20.782], [4.102, 3.938, 24.349], [8.103, 0.44, 22.767], [9.405, 8.86, 20.822], [8.059, 2.192, 24.726], [8.105, 7.439, 22.767], [2.421, 2.858, 17.244], [1.232, 5.711, 21.112], [6.69, 2.191, 23.251], [4.116, 9.635, 20.653], [4.705, 6.044, 14.125], [5.11, 0.891, 15.412], [2.853, 0.441, 22.762], [5.575, 0.441, 22.959], [9.356, 0.439, 24.35], [0.324, 0.44, 22.955], [1.438, 5.692, 23.245], [5.048, 9.839, 16.62], [5.25, 2.189, 24.776], [6.691, 9.19, 23.248], [0.55, 0.724, 17.954], [5.577, 7.439, 22.958], [9.353, 3.94, 24.353], [8.059, 9.193, 24.724], [0.387, 7.408, 20.282], [2.85, 3.941, 22.765], [0.0, 5.691, 24.774], [5.41, 2.43, 15.479], [0.639, 5.674, 18.629], [6.641, 2.747, 16.317], [8.918, 5.347, 12.318], [8.093, 9.664, 17.885], [5.613, 7.464, 19.699], [9.423, 10.136, 17.309], [2.174, 8.111, 17.824], [5.178, 8.057, 15.57], [7.788, 0.217, 19.052], [2.829, 7.327, 18.995], [5.588, 2.958, 14.063], [0.743, 5.706, 17.086], [1.532, 7.084, 16.796], [7.982, 4.539, 16.569], [6.418, 5.943, 16.105], [5.075, 6.526, 15.618], [7.061, 9.72, 16.776], [8.103, 4.409, 14.403], [4.166, 3.02, 16.217], [1.619, 4.599, 16.525], [9.888, 5.747, 16.453], [8.096, 8.278, 18.517], [5.22, 5.554, 18.632], [7.658, 4.989, 13.122], [4.048, 5.649, 20.779]]}, "structure_after_r2SCAN": {"cell_angstrom": [10.5, 10.5, 30.0], "elements": "O O O O O O O O O Si O O Si Si O Si Si Si O O O O O O O Si O O O O O Si O O O O O O O O O O Si Si Si O Si O O O Si O O O Si Si O O Si Si Si O Si O Si Si O O Si O Si Si O Hf O O O O O O O Hf Hf O O O Hf Hf O Hf O O O Hf Hf O Hf O O O Hf O O O O O O Hf O O O O Hf O O Hf O Hf Hf O O O O Hf O Hf O O O O O Hf O Hf Hf O Hf Hf O Hf O Hf O O P O O O P O O P O O O O P O Y O P O O O O O O Y P O", "tags": "10010001001010111010110111011000110111100011001000000010111011111011000022212112122111212112221111111212121121222111112212211211122222122122212211111111111111111111111111", "positions_angstrom": [[2.333, 2.669, 10.162], [7.977, 2.748, 6.851], [0.426, 9.484, 7.434], [2.696, 9.645, 12.424], [2.584, 2.646, 5.724], [4.185, 0.449, 6.185], [9.515, 9.741, 5.247], [1.628, 5.731, 9.835], [2.039, 4.202, 7.75], [7.746, 1.691, 8.047], [0.112, 9.853, 12.2], [6.371, 1.012, 7.59], [2.582, 1.236, 9.437], [0.568, 9.525, 5.807], [6.726, 4.055, 12.085], [5.253, 4.96, 9.74], [1.619, 5.925, 11.417], [9.56, 9.828, 8.221], [6.315, 10.048, 10.258], [1.297, 8.131, 5.31], [8.607, 6.312, 9.982], [4.117, 0.753, 9.604], [8.597, 4.931, 5.61], [8.639, 8.141, 11.84], [7.478, 1.954, 9.641], [2.284, 2.944, 11.775], [0.085, 3.268, 6.222], [6.921, 6.301, 13.136], [5.367, 6.069, 11.016], [8.351, 9.051, 7.466], [9.152, 0.88, 8.051], [5.559, 10.349, 6.843], [3.712, 2.901, 12.485], [0.285, 6.778, 11.67], [2.138, 6.81, 7.486], [1.64, 0.182, 10.241], [9.62, 9.376, 9.764], [5.999, 1.568, 11.839], [1.656, 4.434, 12.064], [9.245, 4.48, 8.194], [2.243, 1.184, 7.876], [7.773, 6.522, 7.561], [9.214, 6.694, 11.408], [3.525, 8.402, 11.794], [9.147, 3.828, 6.685], [1.614, 5.299, 5.427], [5.316, 3.005, 12.13], [8.038, 7.598, 5.224], [1.598, 0.23, 5.474], [6.657, 4.666, 8.821], [1.607, 3.85, 6.232], [4.051, 5.562, 8.744], [10.165, 6.702, 6.59], [6.602, 9.758, 5.703], [7.018, 0.905, 10.812], [1.216, 6.734, 6.15], [1.489, 1.646, 12.406], [4.928, 8.123, 12.588], [4.88, 9.822, 9.564], [2.69, 1.112, 6.307], [5.394, 6.576, 12.562], [2.784, 6.948, 11.901], [9.275, 9.564, 11.341], [3.938, 8.714, 10.268], [1.486, 0.109, 11.861], [8.066, 5.465, 8.741], [4.947, 3.608, 10.541], [8.322, 0.334, 11.586], [8.619, 6.443, 6.188], [5.19, 9.317, 8.075], [2.451, 5.576, 8.498], [8.099, 9.102, 5.854], [5.354, 3.759, 22.529], [3.885, 7.26, 23.916], [2.589, 2.013, 24.291], [9.113, 3.043, 19.907], [5.031, 9.01, 24.342], [6.657, 5.545, 20.794], [2.227, 0.82, 18.253], [7.884, 3.761, 22.339], [6.803, 1.696, 20.65], [6.471, 5.51, 22.82], [1.22, 2.013, 22.816], [-0.055, 0.405, 19.574], [9.043, 6.212, 19.849], [2.501, 3.657, 18.67], [1.222, 9.012, 22.814], [3.5, 3.459, 20.362], [-0.217, 2.01, 24.343], [2.172, 0.27, 20.145], [5.277, 3.482, 19.418], [2.59, 9.014, 24.289], [2.588, 5.516, 24.29], [3.885, 0.26, 23.919], [0.386, 3.733, 19.537], [1.283, 1.229, 15.913], [5.431, 0.235, 19.793], [3.84, 5.862, 16.355], [4.928, 0.008, 17.928], [7.222, 4.72, 18.316], [7.424, 7.353, 20.036], [2.635, 7.262, 22.332], [1.452, 8.79, 20.698], [5.03, 5.509, 24.342], [3.935, 1.467, 20.37], [7.839, 5.512, 24.296], [0.208, 2.602, 17.823], [8.663, 0.097, 20.38], [0.104, 3.762, 22.53], [6.659, 9.248, 20.718], [0.106, 7.262, 22.529], [-0.217, 9.011, 24.342], [9.136, 7.261, 23.922], [0.738, 8.666, 18.022], [1.454, 2.282, 20.683], [7.241, 3.745, 20.065], [2.885, 8.864, 16.646], [3.63, 7.435, 20.344], [3.884, 3.759, 23.92], [7.885, 0.261, 22.337], [9.182, 8.698, 20.394], [7.841, 2.013, 24.297], [7.886, 7.26, 22.338], [2.212, 2.686, 16.836], [1.023, 5.541, 20.684], [6.472, 2.012, 22.822], [3.894, 9.456, 20.221], [4.599, 5.865, 13.872], [4.956, 0.781, 15.037], [2.634, 0.262, 22.333], [5.357, 0.262, 22.53], [9.137, 0.26, 23.92], [0.106, 0.261, 22.526], [1.22, 5.513, 22.816], [4.838, 9.687, 16.203], [5.031, 2.01, 24.346], [6.473, 9.011, 22.819], [0.326, 0.555, 17.5], [5.359, 7.26, 22.528], [9.135, 3.761, 23.923], [7.84, 9.014, 24.294], [0.166, 7.247, 19.846], [2.632, 3.762, 22.335], [-0.218, 5.512, 24.344], [5.298, 2.294, 15.258], [0.441, 5.509, 18.198], [6.512, 2.503, 16.154], [8.906, 5.31, 12.242], [7.874, 9.512, 17.455], [5.398, 7.306, 19.273], [9.191, 10.001, 16.866], [1.947, 7.96, 17.381], [5.061, 7.818, 15.353], [7.562, 0.058, 18.626], [2.573, 7.194, 18.577], [5.559, 2.975, 13.923], [0.55, 5.544, 16.654], [1.332, 6.92, 16.354], [7.873, 4.282, 16.331], [6.195, 5.643, 15.921], [4.908, 6.298, 15.378], [6.838, 9.571, 16.356], [8.043, 4.2, 14.208], [4.047, 2.863, 15.996], [1.416, 4.427, 16.103], [9.693, 5.594, 16.037], [7.893, 8.129, 18.093], [5.064, 5.351, 18.243], [7.625, 4.897, 12.978], [3.85, 5.47, 20.323]]}, "notes_on_the_results": {"note": "This is one small cell. Its step scatters from cell to cell by 0.6 to 1.2 V, depending on the layer, so only the mean of many is a prediction. A state's shares are as the DFT code divides it among the atoms, and another division would give other shares. In 26 of the 114 cells in the mean, cutting 3 bonds or fewer would part the two films. The other 88 have a mean shift of −0.44 ± 0.13 V."}, "run_times": ["melt and quench of 2 cells with the learned potential PET-MAD, 64 runs (170 atoms): 2,610 to 5,539 s each on 4 vCPUs (AMD EPYC, Intel Xeon).", "r²SCAN relaxation, 128 runs (170 atoms): 126 to 662 s each on 16 vCPUs (AMD EPYC, Intel Xeon).", "HSE06 single point, 3 runs (170 atoms): 481 to 887 s each on 16 vCPUs (AMD EPYC, Intel Xeon)."]}